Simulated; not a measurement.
{"formula": "NaC2O3N2H3", "space_group": "P2_1/m", "property": "electronic permittivity and Born charges", "method": {"name": "HSE06 perturbation theory, with the ions held, on the structure from r²SCAN", "program": "dft", "known_error": "In our tests of HSE06 on 19 crystals without moments, the electronic permittivity was typically 2% from the measured one, and at worst 35% too low, but no tested crystal was molecular or hydrogen-bonded."}, "notes": ["The indices and the reflectance, at normal incidence, hold well below the gap and above the vibrations, and the polarisability is by Clausius and Mossotti's relation. A single permittivity is a mean over directions, and the single index and the reflectance follow from the mean electronic permittivity. The principal indices are listed lowest first, and the birefringence is their spread.", "Tensors have x along a and y in the plane of a and b, and a Born tensor is that of the atom at its site's listed position, with a row for each direction of the field. An element's sites are numbered in the structure's order.", "The structure's stability wasn't tested in HSE06.", "The remaining notes are on the crystal's structure and ground state.", "The gap in r²SCAN is typically 20 to 30% too narrow, by our tests."], "values": {"electronic_permittivity": 2.87, "refractive_index": 1.69, "principal_refractive_indices": [1.391, 1.582, 2.039], "birefringence": 0.648, "reflectance_below_the_gap": 0.066, "electronic_polarisability_Å3_per_formula_unit": 10.0, "electronic_permittivity_tensor": [[2.68, 0, -0.51], [0, 1.94, 0], [-0.51, 0, 3.98]], "born_charges_e": [{"site": "Na", "mean": 1.31, "tensor": [[1.22, 0.08, -0.18], [0.02, 1.08, 0.01], [0.22, -0.19, 1.63]]}, {"site": "C1", "mean": 0.44, "tensor": [[-0.02, 0, 0.09], [0, 0.09, 0], [0.55, 0, 1.25]]}, {"site": "C2", "mean": -0.76, "tensor": [[-0.29, 0, 0.58], [0, -0.09, 0], [0.21, 0, -1.9]]}, {"site": "O1", "mean": -1.31, "tensor": [[-2.2, 0, 0.36], [0, -0.52, 0], [1.35, 0, -1.22]]}, {"site": "O2", "mean": -1.09, "tensor": [[-1.74, 0, 0.3], [0, -0.44, 0], [1.8, 0, -1.09]]}, {"site": "O3", "mean": -1.65, "tensor": [[-1.05, 0, 0.09], [0, -0.58, 0], [-0.9, 0, -3.31]]}, {"site": "N1", "mean": -0.3, "tensor": [[0.91, 0, -0.08], [0, -0.45, 0], [-1.58, 0, -1.36]]}, {"site": "N2", "mean": 2.05, "tensor": [[2.19, 0, -0.53], [0, 0.14, 0], [-0.81, 0, 3.84]]}, {"site": "H1", "mean": 0.15, "tensor": [[0.22, 0, 0.09], [0, 0.16, 0], [-0.01, 0, 0.05]]}, {"site": "H2", "mean": 0.98, "tensor": [[0.52, 0, -0.73], [0, 0.37, 0], [-0.78, 0, 2.06]]}, {"site": "H3", "mean": 0.17, "tensor": [[0.24, 0, 0.02], [0, 0.25, 0], [-0.04, 0, 0.04]]}]}, "structure": {"cell": {"a": 4.983, "b": 6.316, "c": 7.29, "beta": 107.07}, "sites": [["Na", "2a", 0, 0, 0], ["C", "2e", 0.2262, 0.25, 0.44], ["C", "2e", 0.4515, 0.25, 0.6116], ["O", "2e", 0.1673, 0.25, 0.809], ["O", "2e", 0.5348, 0.25, 0.2719], ["O", "2e", 0.6276, 0.25, 0.935], ["N", "2e", 0.2541, 0.25, 0.2685], ["N", "2e", 0.4093, 0.25, 0.7826], ["H", "2e", 0.011, 0.25, 0.4447], ["H", "2e", 0.5339, 0.25, 0.1355], ["H", "2e", 0.6684, 0.25, 0.6138]], "relaxed_in": "r²SCAN", "starting_structure": "a measured one from the Crystallography Open Database"}, "ground_state": {"method": "r²SCAN", "program": "dft", "energy_above_hull_meV_per_atom": 579, "magnetic_order": "none"}, "run_times": {"this_property": ["HSE06 single point (22 atoms, 24 k-points): 13 s on 16 vCPUs (AMD EPYC).", "HSE06 DFPT permittivity and Born charges with their ground state (22 atoms, 24 k-points, further k-points of its own for the field's response): 64 s on 16 vCPUs (AMD EPYC).", "Together these used 21 vCPU-minutes."]}}